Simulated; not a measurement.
{"formula": "SrInAl", "space_group": "C2/m", "property": "electric field gradients and quadrupole couplings", "method": {"name": "r²SCAN", "program": "dft", "known_error": "In our tests on 74 crystals, 83 quadrupole couplings of various elements lay typically 10% from the measured ones, and within 25% four times in five, though small ones can be far off."}, "notes": ["The gradients are for atoms at rest. Vzz is the tensor's principal value of largest size. A coupling is the size of eQVzz/h, for the isotope's tabulated quadrupole moment Q (Stone, IAEA, INDC(NDS)-0833, 2021).", "Spin–orbit coupling is left out, which can move the gradients at and beside In. In our tests it moved some heavy elements' by next to nothing, and Bi's in Bi₂Se₃ by over half."], "caution": "Some of these results are doubtful; see the notes after them.", "structure": {"cell": {"a": 11.451, "b": 4.939, "c": 8.058, "beta": 133.8}, "sites": [["Sr", "4i", 0.0465, 0, 0.2975], ["In", "4i", 0.3314, 0, 0.2627], ["Al", "4i", 0.3467, 0, 0.9074]], "relaxed_in": "r²SCAN", "starting_structure": "a calculated one from the Materials Project"}, "values": {"sites": {"Sr": {"Vzz_1e21_V_per_m2": 2.25, "asymmetry": 0.09, "isotope": "87Sr", "quadrupole_coupling_size_MHz": 16.6, "highest_NQR_line_MHz": 2.76}, "In": {"Vzz_1e21_V_per_m2": 3.5, "asymmetry": 0.23, "isotope": "115In", "quadrupole_coupling_size_MHz": 65.2, "highest_NQR_line_MHz": 10.8}, "Al": {"Vzz_1e21_V_per_m2": -0.83, "asymmetry": 0.38, "Vzz_axis": "at 18° to its shortest bond (to Al)", "isotope": "27Al", "quadrupole_coupling_size_MHz": 2.94, "highest_NQR_line_MHz": 0.858}}}, "ground_state": {"method": "r²SCAN", "program": "dft", "energy_above_hull_meV_per_atom": 15, "magnetic_order": "none"}, "notes_on_the_results": {"notes": ["By Löwdin's projections, Al's p orbital along the axis of Vzz holds 0.76 electrons, and the two across it 0.72 each on average. These counts move charge from anions to cations, so they compare only between sites with like neighbours, and to about 0.03 electron. In our tests an imbalance of under 0.2 electron followed the gradient poorly.", "At Sr and In, a coarser mesh of k-points may change the gradient by up to a quarter, or by 0.04 × 10²¹ V/m² where it is small.", "The remaining notes are on the crystal's structure and ground state.", "Learned potentials relaxed some other structures of this formula and put them higher, and DFT didn't calculate them, so one may still be lower."]}, "run_times": {"this_property": ["r²SCAN single point with electric field gradients, 2 runs (6 atoms): 8 s (1,215 k-points) and 18 s (2,400 k-points) on 16 vCPUs (AMD EPYC).", "r²SCAN single point (6 atoms, 560 k-points): 23 s on 4 vCPUs (AMD EPYC).", "Together these used 8.5 vCPU-minutes."]}}